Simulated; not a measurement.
{"formula": "SnTa2O6", "space_group": "C2/c", "property": "point defect", "of": {"defect": "Ta on Sn's site"}, "method": {"name": "HSE06 supercell at one k-point, with the atoms held where r²SCAN left them after a search in PBEsol, and corrected for its size", "program": "VASP 6.6.1, with our DFT code for the band gap and the permittivities, and pydefect 0.10.1 for the correction", "known_error": "This sort of defect wasn't checked systematically, but donors' levels deeper than 0.1 eV were 0.3 eV from measured ones on average, and anion vacancies' 0.5 eV."}, "notes": ["Charges from +3 to +1 were calculated, in a supercell of 72 atoms whose images lie 10.4 Å apart. There, at one mean-value k-point, away from Γ, VASP relaxed nine defect structures with PBEsol, and then, with r²SCAN, the best at each charge that the defect held. A relaxation stops, often at its first step in the second functional, once it is predicted to gain under 4 meV more in the first or 8 meV in the second, and that gain is counted. One that runs out of steps may have up to 50 meV left. The size correction (after Kumagai and Oba) uses a static permittivity of 21 to 123 by axis.", "Where Ta has a partly filled d or f shell, its levels are less sure, since its structures and spins are r²SCAN's, and a hybrid too can misplace such a shell.", "Each charge's spin was chosen in PBEsol, at a k-point that splits degenerate levels, so a higher one may be the true one. Places off the site weren't searched at a charge of +3, and so small an ion may lie lower at one. Only the nearest neighbours are listed, so longer bonds may be left out.", "In such a compound of Ta, HSE06's gap may be too wide as well as too narrow, and the levels' depths err with it.", "The remaining notes are on the crystal's structure and ground state.", "The gap in r²SCAN is typically 20 to 30% too narrow, by our tests."], "caution": "Some of these results are doubtful; see the notes after them.", "structure": {"cell": {"a": 17.264, "b": 4.87, "c": 5.556, "beta": 91.38}, "sites": [["Sn", "4e", 0, 0.2289, 0.25], ["Ta", "8f", 0.1699, 0.2434, 0.6635], ["O", "8f", 0.073, 0.08, 0.5945], ["O", "8f", 0.1442, 0.4594, 0.928], ["O", "8f", 0.2188, 0.062, 0.3515]], "relaxed_in": "r²SCAN", "starting_structure": "a calculated one from the Materials Project"}, "values": {"host_band_gap_eV": 3.03, "stable_charges": [3, 2, 1, 0], "further_charges_may_be_stable": true, "transition_levels": [{"charges": "+3/+2", "above_valence_band_eV": 1.28, "below_conduction_band_eV": 1.75}, {"charges": "+2/+1", "above_valence_band_eV": 2.27, "below_conduction_band_eV": 0.77}, {"charges": "+1/0", "above_valence_band_eV": null, "below_conduction_band_eV": null}]}, "ground_state": {"method": "r²SCAN", "program": "our DFT code", "energy_above_hull_meV_per_atom": 0, "magnetic_order": "none"}, "notes_on_the_results": {"notes": ["VASP then ran HSE06 on three of the defect's structures and on the perfect cell, with the atoms held. Those are the states that were stable in r²SCAN or might become so, and the hybrid hasn't tested any other charge. The valence-band top is the perfect cell's highest level, moved by r²SCAN's step from its k-point to the true top, and the gap of 3.0 eV is HSE06's by our DFT code. These values leave out spin–orbit coupling, which narrows the ground state's gap by 0.05 eV.", "As the Fermi level rises through the gap, the defect's charge goes from +3 to +2, then +1, then 0. (+3/+2) lies 1.28 eV above the valence-band top and 1.75 eV below the conduction-band bottom. (+2/+1) lies 2.27 eV above the valence-band top and 0.77 eV below the conduction-band bottom. (+1/0) isn't settled: at a charge of 0, a further electron may well be held like the one before it, but this method can't show by how much. It isn't known whether the defect can turn negative.", "Counting from the valence-band top, the study from r²SCAN's energies, in the same gap, has (+3/+2) at 1.28 eV; (+2/+1) at 2.23 eV; (+1/0) not settled.", "At a charge of +3, it has 4 O at 1.82 to 2.00 Å, where Sn had 4 O at 2.16 to 2.38 Å, and lies 0.5 Å off the site. At a charge of +2, with one unpaired electron and 83% of the atoms' spin on one Ta, it has 4 O at 1.89 to 2.02 Å, where Sn had 4 O at 2.16 to 2.38 Å, and lies 0.6 Å off the site. At a charge of +1, with two unpaired electrons and 76% of the atoms' spin on one Ta, it has 4 O at 1.92 to 2.08 Å, where Sn had 4 O at 2.16 to 2.38 Å, and lies 0.6 Å off the site.", "At a charge of +3, HSE06 leaves a force of 0.9 eV/Å, net of any in the perfect cell, on an atom, so that state might gain up to some tenths of an eV by relaxing.", "The remaining notes are on the crystal's structure and ground state.", "The crystal's relaxation began in space group Cc with 18 atoms in the primitive cell, and ended within 0.03 Å of the higher symmetry of space group C2/c."]}, "run_times": {"this_property": ["Our DFT code, r²SCAN single point (18 atoms, 36 k-points): 8 s on 4 vCPUs (AMD EPYC).", "Our DFT code, HSE06 single point with band energies (18 atoms, 36 k-points, bands at 3 k-points): 67 s on 16 vCPUs (AMD EPYC).", "Our DFT code, r²SCAN single point with band energies (18 atoms, 100 k-points, bands at 4 k-points): 13 s on 4 vCPUs (AMD EPYC).", "Our DFT code, r²SCAN DFPT Γ-point phonons, permittivity and Born charges with their ground state (18 atoms, 72 k-points, further k-points of its own for the field's response): 49 s on 16 vCPUs (AMD EPYC).", "pydefect, finite-size charge corrections, 15 runs: 2 to 3 s each on 4 vCPUs (AMD EPYC), summing to 43 s.", "Its runs, timed or not, include those on the perfect crystal, and the semilocal search for the defect's structures."]}}